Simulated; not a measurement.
{"property": "core-level binding energies and their shifts (XPS)", "surface": "bare Pd(111)", "species": "EtSH (ethanethiol), adsorbed whole. Its S is bonded to 2 Pd of the surface.", "structure_from": "r²SCAN+rVV10 in our DFT code relaxed it, after a search with a learned potential. It's the lowest structure found in which the adsorbate stays whole, and its reactions, which may lead lower, weren't searched for. In that functional it lies at -1.57 eV from the clean slab and the free adsorbate.", "series": ["Core levels after adsorption of ethyl compounds, EtX, on bare Pd(111), changing the head group X", "Core levels after adsorption of EtSH on the close-packed faces of bare metals, changing the metal"], "slab": "The slab was cut from the bulk crystal, with 4 atomic layers. The lowest 2 are held at the bulk's places. Here its cell has 64 Pd, 2 C, S and 6 H in all, on 1.05 nm², which makes 0.95 of the added species per nm².", "definition": "A binding energy is the energy that takes one electron out of that atom's core shell, with the other electrons relaxed and the nuclei held, as in the main line of an X-ray photoelectron spectrum (XPS). It counts from the Fermi level. For a shift from a gas, the clean face's work function is added. A shift is this line less the other, so that a positive one is a higher binding energy. Its initial-state part is the change in the depth of the shell's Kohn–Sham level without a hole, and its final-state part is the rest, which is negative where the hole is better screened. Satellites, multiplets and vibrations are left out.", "method": "Plane-wave PAW DFT in VASP 6.6.1, in r²SCAN, RPBE and PBEsol, all on that one structure, with a cutoff of 450 eV, real-space projectors, Gaussian smearing of 0.15 eV, a shifted 3×3 mesh, and the Coulomb kernel cut off across the vacuum. The PAW files are Pd, C, S_GW and H. Each energy is the difference of two self-consistent total energies, with and without the hole (ΔSCF). The hole is spherical and has no spin, and the rest of the core is frozen. The runs have no spin. The electron goes to the Fermi level. Our own classical correction, for a charge and its mirror image with the calculated dipole, takes out the repulsion of the hole's periodic images. Charges are Bader's, from critic2, and count the hole's own. They're only a rough guide to a shift, since a hole makes its atom's basin swell, and the border between two atoms of one element moves easily. So a species' gain of Bader electrons overstates what the hole draws from the slab, most of all where its atom is bonded to the surface. A bond here is a distance within about 0.4 Å of the sum of two covalent radii.", "scale": "The calculation gives only differences, so each functional is made to match one measured line of each element, which no shift depends on: S 2p3/2 at 170.2 eV in H2S gas (as given by Jolly, 1980); C 1s at 290.84 eV in CH4 gas (as given by Wang and Chong, 2025); Pd 3d5/2 at 335.08 eV from the Fermi level in palladium (as given by NIST Technical Note 1289).", "known_errors": "Our lab check was on faces of metals, clean and with atoms or small molecules. r²SCAN missed 19 measured shifts of the substrate's own top atoms by 0.07 eV on average, or 20% of their mean size (RPBE by 0.06 eV and PBEsol by 0.06 eV), and by 0.1 at most, and had the right sign in 15 of the 15 of 0.2 eV or more. It missed 34 binding energies by 0.20 eV on average, or 0.05% (RPBE by 0.26 eV and PBEsol by 0.27 eV), and by 0.7 at most. In a change of those from one species or surface to another it missed by 0.29 eV, or 23% of the changes' mean size. That met our own marks. It had no case like this one, with such a species on this sort of substrate, so these values' errors may be larger. On the molecules by which we chose the PAW files, r²SCAN's shifts differed on average from those of all-electron PySCF, whose whole core relaxes, by 0.29 eV for S (6%; 6 molecules; 0.05 eV in the final-state part alone), 0.05 eV for C (1%; 10 molecules; 0.03 eV in the final-state part alone) and 0.12 eV for Pd (in a shift of only 0.0; 2 molecules; 0.01 eV in the final-state part alone). In tests on Al, Cu or Ru, a line moved by 0.02 eV on average and 0.07 at most with the holes twice as far apart, at the same coverage (6 holes, in PBEsol); by 0.01 eV on average and 0.02 at most with a finer k-mesh (6 holes, in PBEsol); by 0.04 eV on average and 0.14 at most with a cutoff of 600 eV and exact projectors (6 holes, in r²SCAN). At the top of a tall species the holes' distance moved one by 0.11 eV. No thicker slab of a metal was tested. No shift of a surface species from a free molecule was checked against measurements, and such a one also has the error of the face's vacuum level. The lines are for this coverage, and include the field of the species in the other cells. In three PBEsol tests outside metals, a quarter of the coverage moved a line by 0.14 to 0.37 eV, or 14 to 27% of the species' change to the vacuum level. A line also depends on its structure: bonds 0.02 Å shorter moved one molecule's Hf 4f by 0.22 eV.", "substrate": {"about": "Its own lines are of a hole in a supercell of 64 atoms of the bulk crystal, at the slab's calculated lattice. The scales' crystals have lattices of their own, so even a pure metal's line can differ a little from the one that sets its scale.", "binding_energy_eV": {"Pd 3d5/2": {"r²SCAN": 335.09, "RPBE": 335.09, "PBEsol": 335.09}}, "clean_face's_work_function_eV": {"r²SCAN": 5.28, "RPBE": 5.08, "PBEsol": 5.4}, "work_function_with_the_species_in_r²SCAN_eV": 4.19}, "lines": [{"line": "S 2p3/2", "atom": "S1", "which_is": "S in EtSH, bonded to H and C, and to 2 Pd of the surface", "atoms_like_it_with_itself": 1, "bond_lengths_ang": {"H": [1.36], "C": [1.84], "surface Pd": [2.27, 2.31]}, "height_over_the_clean_face's_outermost_heavy_atom_ang": 1.8, "binding_energy_eV": {"r²SCAN": 163.68, "RPBE": 163.65, "PBEsol": 163.64}, "shifts": [{"from": "free EtSH's S bonded to H and C", "eV": {"r²SCAN": -0.22, "RPBE": -0.43, "PBEsol": -0.18}, "initial-state_part_in_r²SCAN_eV": 3.26, "final-state_part_in_r²SCAN_eV": -3.48}], "in_r²SCAN": {"bader_charge_without_and_with_the_hole_e": [0.06, -0.12], "species'_gain_of_bader_electrons_with_the_hole": 0.77, "correction_for_the_hole's_images_already_included_eV": -0.01}}, {"line": "C 1s", "atom": "C2", "which_is": "C in EtSH, bonded to 2 H, C and S", "atoms_like_it_with_itself": 1, "bond_lengths_ang": {"H": [1.09, 1.1], "C": [1.51], "S": [1.84]}, "height_over_the_clean_face's_outermost_heavy_atom_ang": 3.1, "binding_energy_eV": {"r²SCAN": 284.98, "RPBE": 284.93, "PBEsol": 284.91}, "shifts": [{"from": "free EtSH's C bonded to 2 H, C and S", "eV": {"r²SCAN": -1.28, "RPBE": -1.46, "PBEsol": -1.27}, "initial-state_part_in_r²SCAN_eV": 1.52, "final-state_part_in_r²SCAN_eV": -2.8}], "in_r²SCAN": {"bader_charge_without_and_with_the_hole_e": [-0.09, -1.08], "species'_gain_of_bader_electrons_with_the_hole": 0.63, "correction_for_the_hole's_images_already_included_eV": -0.05}}, {"line": "C 1s", "atom": "C3", "which_is": "C in EtSH, bonded to 3 H and C", "atoms_like_it_with_itself": 1, "bond_lengths_ang": {"H": [1.09, 1.09, 1.1], "C": [1.51]}, "height_over_the_clean_face's_outermost_heavy_atom_ang": 3.4, "binding_energy_eV": {"r²SCAN": 284.74, "RPBE": 284.72, "PBEsol": 284.6}, "shifts": [{"from": "free EtSH's C bonded to 3 H and C", "eV": {"r²SCAN": -0.88, "RPBE": -1.06, "PBEsol": -0.92}, "initial-state_part_in_r²SCAN_eV": 1.26, "final-state_part_in_r²SCAN_eV": -2.14}], "in_r²SCAN": {"bader_charge_without_and_with_the_hole_e": [0.03, -1.12], "species'_gain_of_bader_electrons_with_the_hole": 0.46, "correction_for_the_hole's_images_already_included_eV": -0.12}}, {"line": "Pd 3d5/2", "atom": "Pd4", "which_is": "surface Pd bonded to 9 Pd, and to S of the species", "atoms_like_it_with_itself": 2, "bond_lengths_ang": {"Pd": "2.71 to 2.89", "species S": [2.31]}, "height_over_the_clean_face's_outermost_heavy_atom_ang": 0.1, "binding_energy_eV": {"r²SCAN": 335.37, "RPBE": 335.33, "PBEsol": 335.31}, "shifts": [{"from": "the substrate's own line", "eV": {"r²SCAN": 0.29, "RPBE": 0.24, "PBEsol": 0.23}, "initial-state_part_in_r²SCAN_eV": 0.07, "final-state_part_in_r²SCAN_eV": 0.22}], "in_r²SCAN": {"bader_charge_without_and_with_the_hole_e": [0.02, 0.21], "range_of_the_like_atoms'_initial-state_shifts_from_this_one_eV": [0.0, 0.21], "correction_for_the_hole's_images_already_included_eV": 0.0}}], "agreement_of_the_functionals": {"shifts_whose_sign_they_agree_on": 4, "shifts_whose_sign_they_disagree_on": 0, "their_mean_span": "0.17 eV, or 25% of the shifts' mean size"}, "clean_face's_top_atoms'_binding_energies_in_r²SCAN_eV": ["Pd bonded to 9 Pd, 0.0 Å deep: 334.83", "Pd bonded to 12 Pd, 2.2 Å deep: 335.02"], "structure": {"about": "In Å, with z along the outward normal. The atoms with lines are numbered, and the rest of the species and the slab's nearest atoms follow.", "cell_ang": [[11.004, 0.0, 0.0], [-5.502, 9.529, 0.0], [0.0, 0.0, 21.0]], "atoms": ["S1 0.00 0.00 0.00", "C2 -1.31 0.40 1.23", "C3 -2.17 -0.80 1.57", "Pd4 0.90 1.21 -1.76", "H -2.94 -0.50 2.29", "H -2.66 -1.18 0.67", "H -1.58 -1.61 2.01", "H -1.89 1.19 0.74", "H -0.79 0.82 2.09", "H 0.80 -0.71 0.83", "Pd -0.54 -1.30 -1.78", "Pd -3.31 -1.23 -1.83", "Pd -1.95 1.18 -1.87", "Pd 2.23 3.56 -1.83", "Pd 2.19 1.95 -4.05", "Pd 3.63 1.16 -1.83", "Pd -0.54 3.57 -1.84", "Pd 2.26 -1.25 -1.85", "Pd 0.83 -0.42 -4.08", "Pd -0.54 1.96 -4.08", "Pd 3.58 5.89 -1.83"]}, "run_times": ["the ground state of a slab in VASP, in PBEsol and then RPBE and then r²SCAN (73 atoms): 2,150 s on 16 vCPUs (AMD EPYC).", "a core hole of a slab in VASP, in PBEsol and then RPBE and then r²SCAN, 4 runs (73 atoms): 1,556 to 2,004 s each on 16 vCPUs (AMD EPYC, Intel Xeon)."]}